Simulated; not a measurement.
{"formula": "BaLaAgSeS2", "space_group": "Cmcm", "property": "refractive index and optical absorption", "method": {"name": "r²SCAN+rVV10 by independent particles, moved to HSE06's gap, without excitons, local fields, phonons or spin–orbit coupling", "program": "dft", "known_error": "In our tests on 54 crystals with direct gaps over 1.2 eV, it missed the refractive index measured below the gap by 3% on average, while Abbe numbers were about a quarter too high, and absorption near the edge was often only half the measured."}, "notes": ["r²SCAN+rVV10 misplaces the f levels of La, so the transitions from or to them are unreliable.", "The onsets share the error of HSE06's gap. In our tests on 80 compounds of Cu or Ag, HSE06 missed the measured gap by 0.35 eV on average, and was usually too narrow.", "Coordinates of k are in the reciprocal axes of the conventional cell.", "The remaining notes are on the crystal's structure and ground state.", "r²SCAN+rVV10 puts Cu's and Ag's filled d levels too high, so such a compound's gap is typically 0.6 to 1.1 eV too narrow, and can close."], "structure": {"cell": {"a": 4.264, "b": 13.93, "c": 11.003}, "sites": [["Ag", "4c", 0, 0.4732, 0.25], ["Ba", "4c", 0, 0.759, 0.25], ["La", "4a", 0, 0, 0], ["Se", "4c", 0, 0.0873, 0.25], ["S", "8f", 0, 0.3659, 0.0652]], "relaxed_in": "r²SCAN+rVV10", "starting_structure": "a calculated one from the Open Quantum Materials Database"}, "values": {"refractive_index_at_long_wavelengths": 2.43, "electronic_permittivity": 5.92, "refractive_index_at_589_nm": 2.59, "refractive_index_at_589_nm_by_polarisation": {"along a": 2.63, "along b": 2.55, "along c": 2.58}, "birefringence_at_long_wavelengths": 0.069, "birefringence_at_589_nm": 0.083, "abbe_number": null, "onset_of_direct_absorption_at_1_per_μm_eV": 3.06, "onset_above_band_gap_eV": 0.53, "onset_of_direct_absorption_at_10_per_μm_eV": 3.79, "direct_absorption_at_589_nm_per_μm": 0, "efficiency_of_an_ideal_solar_cell_0.5_μm_thick_by_direct_absorption_percent": 4.5}, "ground_state": {"method": "r²SCAN+rVV10", "program": "dft", "energy_above_hull_meV_per_atom": 22, "magnetic_order": "none"}, "notes_on_the_results": {"notes": ["Every transition is moved up by 0.48 eV, which makes the least direct gap 2.71 eV, as in HSE06. The band gap in HSE06 is 2.53 eV, and without phonons nothing is absorbed between the two.", "The transition across r²SCAN+rVV10's least direct gap, at the zone-boundary point k = (0, 1, 0), is weak: its Kane energy 2|p|²/m is 0.04 eV, as a mean over polarisations (0.00 along a, 0.00 along b and 0.11 along c). The first transition at that point whose mean Kane energy is 1 eV or more lies 1.07 eV higher.", "Direct absorption that is under 1 per μm, but can still matter in a thick piece, begins at the least direct gap of 2.71 eV.", "Some polarisation reaches 1 per μm at 2.87 eV, and at 3.23 eV all of them do, a spread of 0.36 eV. By axis, it is first reached at 2.87 eV along a, 3.05 eV along b and 3.23 eV along c.", "Up to 10 eV, the mean ε₂, smoothed, has a peak of 10 at 4.3 eV.", "The mean index rises by 0.1390 from 656 to 486 nm, for an Abbe number of 11.4, which doesn't count, since the crystal absorbs at or near those wavelengths.", "Sunlight (AM1.5G) offers 5.8 mA/cm² above the band gap of 2.53 eV, of which a film 500 nm thick on a mirror, with no reflection at its front, absorbs 2.2 by direct transitions. With only the radiative loss of a perfect absorber with that gap, a film's efficiency would be 4.5%."]}, "run_times": {"this_property": ["HSE06 single point with band energies (12 atoms, 48 k-points, bands at 1 k-point): 37 s on 16 vCPUs (AMD EPYC).", "r²SCAN+rVV10 single point with independent-particle optics, 2 runs (12 atoms, 81 k-points): 28 s (1 k-point for the optics, 56 empty bands) and 13 min (93 empty bands) on 4 vCPUs (AMD EPYC).", "Together these used 64 vCPU-minutes."]}}